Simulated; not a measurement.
{"formula": "PdZrTe2", "space_group": "P2_1/c", "property": "Bader charges", "method": {"name": "r²SCAN+rVV10, with Bader's analysis of the density", "program": "our DFT code", "known_error": "In our tests on over 100 crystals, our DFT code's and VASP's mean charges of an element differed by 0.01 e in the median, and by about 0.3 e at most, in perchlorates, where our DFT code's match a calculation with all the electrons."}, "notes": ["Sites are numbered by element in the order of the structure's list, and are given only where an element's atoms differ by 0.05 e or more.", "A Bader charge is not an oxidation state: in a salt it's usually smaller, and in an alloy it also counts how the atoms share the space.", "Our own script averages the atoms' charges, and gives any maximum of the density on a bond between two like atoms of a non-metal or metalloid to those atoms.", "Electrons between the atoms, as in an electride, count as an atom's unless the density has a maximum there.", "The values leave out spin–orbit coupling."], "caution": "The crystal's structure or ground state is in some doubt; see the notes after the results.", "structure": {"cell": {"a": 8.319, "b": 6.876, "c": 8.519, "beta": 117.49}, "sites": [["Pd", "4e", 0.1118, 0.1559, 0.0627], ["Zr", "4e", 0.0287, 0.5309, 0.8113], ["Te", "4e", 0.2283, 0.7379, 0.1574], ["Te", "4e", 0.3181, 0.2486, 0.9034]], "relaxed_in": "r²SCAN+rVV10", "starting_structure": "a calculated one from the Alexandria database"}, "values": {"mean_charges_e": {"Pd": -0.6, "Zr": 1.71, "Te": -0.55}, "charges_of_unlike_sites_e": {"Te1": -0.61, "Te2": -0.5}, "mean_basin_volumes_Å3": {"Pd": 19.6, "Zr": 14.6, "Te": 36.9}}, "ground_state": {"method": "r²SCAN+rVV10", "program": "our DFT code", "energy_above_hull_meV_per_atom": 23, "magnetic_order": "none"}, "notes_on_the_results": {"notes": ["The remaining notes are on the crystal's structure and ground state.", "Another structure of this formula, one built by analogy with a form of PdThTe₂, in space group P3m1, lies 23 meV per atom below the crystal.", "The ground state's bands, in r²SCAN+rVV10, touch or overlap only slightly, and that functional can close a real gap."]}, "run_times": {"this_property": ["Our DFT code, r²SCAN+rVV10 single point with Bader charges (16 atoms, 216 k-points): 39 s on 16 vCPUs (Intel Xeon)."]}}